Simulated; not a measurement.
{"formula": "Na2GeBr4", "space_group": "Pbam", "property": "orbital make-up of the electronic states", "method": {"name": "r²SCAN+rVV10, with Löwdin's projections of the states", "program": "our DFT code", "known_error": "In our tests on 61 crystals, our DFT code and VASP agreed within 0.05 eV on a centre and 1 point on a share nine times in ten, but another choice of orbitals often changes a share by 10 to 60% of itself, and typically moves a centre by 0.1 eV, or by 0.3 for an early metal's d and 0.7 for a metal's p."}, "notes": ["Our DFT code projects the states on free atoms' orbitals, made orthogonal by Löwdin's method, and our own script averages over energy, so counts and shares are approximate.", "A shell's centre is the mean energy of the middle 80% of its filled states, over all its element's atoms, and its marks are the means around their 10% and 90% points. Its count includes its share of the bonds, so a formally empty shell has one too.", "Energies are from the valence-band top, and states are counted down to −17 eV. A shell may have gaps between its marks, so its centre is a mean and needn't be a level. Weight in a distant band can pull a mark far out, and the centre too.", "The shares of the highest filled and the lowest empty state are means over any states that are degenerate with them. Those within 0.3 eV can differ, since a flatter band nearby can outweigh that state.", "The rest of the states lies in shells that aren't named, such as most elements' outer s, or in no orbital, as between the atoms. Most metals' empty p shells aren't projected on, so their neighbours' counts and shares take in part of that weight.", "These states are calculated without spin–orbit coupling, which would split Br 4p.", "The remaining notes are on the crystal's structure and ground state.", "The gap of a halide in r²SCAN+rVV10 is typically 25 to 35% too narrow, by our tests."], "values": {"filled_shells": {"Ge 4s": {"electrons_per_atom": 2.0, "centre_eV": -6.01, "lower_mark_eV": -8.5, "upper_mark_eV": -0.2}, "Ge 4p": {"electrons_per_atom": 1.6, "centre_eV": null, "lower_mark_eV": null, "upper_mark_eV": -2.3}, "Br 4p": {"electrons_per_atom": 5.5, "centre_eV": -2.15, "lower_mark_eV": -3.5, "upper_mark_eV": -1.0}}, "shares_within_0.3_eV_of_the_valence_band_top_percent": {"Br 4p": 75, "Ge 4s": 23, "the rest": 1}, "shares_within_0.3_eV_of_the_conduction_band_bottom_percent": {"Ge 4p": 73, "Br 4p": 12, "the rest": 14}, "shares_of_the_highest_filled_state_percent": {"Br 4p": 77, "Ge 4s": 22, "the rest": 1}, "shares_of_the_lowest_empty_state_percent": {"Ge 4p": 74, "Br 4p": 10, "the rest": 16}}, "structure": {"cell": {"a": 7.448, "b": 12.662, "c": 4.083}, "sites": [["Na", "4g", 0.0985, 0.3175, 0], ["Ge", "2b", 0, 0, 0.5], ["Br", "4g", 0.253, 0.041, 0], ["Br", "4h", 0.1178, 0.7909, 0.5]], "relaxed_in": "r²SCAN+rVV10", "starting_structure": "a calculated one, made by putting other elements into a structure from the Materials Project or the Crystallography Open Database and relaxing it with the learned potential PET-OMat"}, "ground_state": {"method": "r²SCAN+rVV10", "program": "our DFT code", "energy_above_hull_meV_per_atom": 23, "magnetic_order": "none"}, "notes_on_the_results": {"notes": ["Part of Ge 4p lies far down, among the s bands, which pull its lower mark down to −13.5 eV, and can pull its centre too, which comes out at −4.18 eV, so neither is given as a value."]}, "run_times": {"this_property": ["Our DFT code, r²SCAN+rVV10 single point with density of states (14 atoms, 72 k-points, 560-point k-mesh for the density of states): 22 s on 16 vCPUs (Intel Xeon)."]}}